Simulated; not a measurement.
{"formula": "AgCrP2Se6", "space_group": "C2", "property": "band gap", "method": {"name": "HSE06, without phonons or spin–orbit coupling", "program": "dft", "known_error": "In our tests on 44 magnetic insulators of 3d metals, HSE06 missed the measured gap, mostly an edge of absorption, by 0.7 eV on average, and was usually too wide."}, "notes": ["The least direct gap is taken within one spin.", "HSE06's band edges were sought on its k-mesh, at points where the ground state's bands lie at or near their edges, and where its own levels pointed to a narrower gap. So a place that symmetry doesn't fix is usually taken from those bands, and is only rough.", "HSE06 can open a false gap in a magnetic chalcogenide, pnictide or intermetallic compound of V, Cr, Fe, Co or Ni that is really a metal, or make a real gap far too wide: in one of our tests three times the measured one.", "Coordinates of k are in the reciprocal axes of the conventional cell.", "The remaining notes are on the crystal's structure and ground state.", "r²SCAN+rVV10 can choose the wrong magnetic order, or give one to a crystal that really has none."], "caution": "The crystal's structure or ground state is in some doubt; see the notes after the results.", "structure": {"cell": {"a": 6.32, "b": 10.955, "c": 7.023, "beta": 106.64}, "sites": [["Ag", "2a", 0, 0, 0], ["Cr", "2a", 0, 0.6656, 0], ["P", "4c", 0.0521, 0.3329, 0.1639], ["Se", "4c", 0.2192, 0.5093, 0.2534], ["Se", "4c", 0.2257, 0.6744, 0.7499], ["Se", "4c", 0.2442, 0.8143, 0.2503]], "relaxed_in": "r²SCAN+rVV10", "starting_structure": "a calculated one from the Materials Project"}, "values": {"band_gap_eV": 1.38, "gap_type": "indirect", "valence_top_at": "zone-boundary point k = (0, 1, 0)", "conduction_bottom_at": "zone-boundary point k = (0, 1, 0.5)", "least_direct_gap_eV": 1.57, "least_direct_gap_at": "near k = (0.31, 1, −0.3)"}, "ground_state": {"method": "r²SCAN+rVV10", "program": "dft", "energy_above_hull_meV_per_atom": 0, "band_gap_eV": 0.82, "magnetic_order": "ferromagnetic", "kind_of_order_is_decided_in_this_method": false}, "notes_on_the_results": {"notes": ["Both edges belong to the majority spin.", "The remaining notes are on the crystal's structure and ground state.", "The magnetic order is undecided, since the lowest states are too close to rank with confidence.", "The gap depends on the order: in r²SCAN+rVV10 and on the same k-points, another state, with opposed spins and no net moment, has a gap that is 0.11 eV wider."]}, "run_times": {"this_property": ["HSE06 single point with band energies (10 atoms, 30 k-points, bands at 6 k-points, spin-polarised): 63 s on 16 vCPUs (AMD EPYC)."]}}